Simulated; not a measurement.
{"material": "amorphous Al₃₇In₃₆Zn₂₇ oxide", "family": "amorphous oxide semiconductors", "design": {"base": "In", "second": "Zn", "second_percent": 27, "third": "Al", "third_percent": 37, "fourth": null, "fourth_percent": 0}, "nominal_atomic_percent": {"Al": 15.64, "In": 15.22, "O": 57.72, "Zn": 11.42}, "method": "One cell of this glass, which learned potentials quenched from the melt and DFT then relaxed. One cell's values scatter about the glass's. Springs kept the hot anions from pairing. So fast a quench leaves more disorder than a real glass has, and the composition may really crystallise or unmix. VASP then calculated the cells in r²SCAN+rVV10 at one k-point, without spin. A cell counts as relaxed if no force is over 0.15 eV/Å. A learned potential proposes how the ions follow a strain or a field, and directions in which it slides are pinned. That can leave one cell's modulus a fifth too high. The moduli are Voigt's averages, an upper bound. Neighbours are counted within 1.32 times the cation's usual distance to its three nearest anions, and their means are over the cations. The mean bond length averages each kind of bond's median. The formation energy is from the elements' crystals and molecules, whose runs had their own cutoff and k-meshes, with no correction. The electrons' responses are plain r²SCAN's. The spectrum is of independent electrons on a finer mesh, with the empty bands raised by HSE06's shift. Tauc's line is fitted where α is 30,000 to 200,000 per cm, and no gap is given where it ends well below the cells' lowest transitions. The index is at 633 nm, from ε∞ in a finite field, with that spectrum's dispersion.", "check_against_measurements": {"summary": "Against measurements on dense films and bulk glasses of oxides and oxynitrides, this method's mean error, and its root-mean-square error in a change, were: density 1% low and 5% (45 cases); Young's modulus 18% low and 21% (29 cases); index 1% high and 3% (34 cases); dielectric constant κ 3% low and 37% (76 cases); Tauc gap 13% low and 23% (31 cases, and 1 with no value). Over amorphous materials of all sorts, they were 1% high and 2% for 50 bond lengths, and 1% high and 13% for 53 coordination numbers. No formation energy or thermal conductivity was compared.", "properties": {"density": {"bar": "met", "least_change_taken_as_resolved": "12%"}, "Young's modulus": {"bar": "missed, with an error in a change of 21% (23% among films), against a bar of 11% and 64% for predicting no change", "least_change_taken_as_resolved": "26%"}, "refractive index": {"bar": "missed, with an error in a change of 4.1% among films, against a bar of 3.5% and 19% for predicting no change", "least_change_taken_as_resolved": "7%"}, "dielectric constant κ": {"bar": "missed, with an error in a change of 37% (45% among films), against a bar of 15% and 90% for predicting no change", "least_change_taken_as_resolved": "57%"}, "mean bond length": {"bar": "missed, with an error in a change of 2.7% among films, against a bar of 2% and 22% for predicting no change", "least_change_taken_as_resolved": "4%"}, "mean coordination number": {"bar": "missed, with an error in a change of 13% (15% among films), against a bar of 10% and 69% for predicting no change", "least_change_taken_as_resolved": "17%"}}}, "atoms_in_the_cell": {"Al": 15, "In": 15, "O": 56, "Zn": 11}, "density_g_per_cm3": 5.338, "youngs_modulus_gpa": 109.678, "mean_coordination": 4.854, "mean_bond_length_angstrom": 2.001, "formation_energy_ev_per_atom": -2.288, "static_dielectric_constant": 12.661, "refractive_index": 1.929, "bulk_modulus_gpa": 108.67, "shear_modulus_gpa": 41.177, "electronic_dielectric_constant": 3.585, "hse06_gap_between_levels_at_gamma_ev": 2.571, "failures": [], "structure_from_the_learned_potential": {"cubic_cell_side_angstrom": 10.535, "positions_angstrom": {"Al": [[0.281, 0.758, 3.163], [1.075, 9.559, 7.24], [5.971, 2.81, 7.345], [5.498, 9.569, 1.194], [4.34, 3.89, 1.756], [7.883, 2.881, 10.023], [3.922, 7.017, 0.548], [0.762, 7.298, 0.574], [1.817, 1.491, 8.798], [6.028, 7.484, 7.243], [8.708, 4.091, 7.237], [2.498, 3.231, 4.143], [8.753, 8.56, 5.986], [3.353, 1.236, 6.245], [2.8, 4.121, 7.215]], "In": [[6.201, 0.049, 5.943], [7.321, 10.081, 8.91], [4.831, 5.38, 5.243], [2.215, 9.997, 1.415], [6.011, 8.156, 3.854], [0.445, 6.363, 6.216], [8.476, 6.799, 9.038], [5.1, 4.832, 9.178], [3.199, 8.373, 5.341], [6.997, 3.108, 3.051], [8.415, 8.283, 1.606], [9.252, 5.108, 1.706], [9.566, 1.061, 6.616], [9.99, 0.12, 0.113], [0.487, 4.582, 9.328]], "O": [[1.357, 9.844, 3.422], [5.611, 9.232, 7.632], [9.463, 10.18, 2.214], [7.582, 9.337, 4.951], [9.514, 1.126, 4.398], [1.641, 7.078, 4.571], [1.47, 7.874, 7.303], [7.629, 0.836, 7.285], [5.328, 2.383, 1.938], [3.439, 3.077, 0.421], [9.92, 3.046, 6.475], [0.879, 9.046, 0.217], [2.469, 2.318, 7.347], [7.232, 3.604, 6.479], [0.012, 6.615, 9.649], [5.208, 7.863, 1.362], [6.502, 6.734, 5.621], [0.895, 1.147, 1.45], [9.551, 7.376, 4.952], [9.067, 5.795, 7.016], [3.06, 5.062, 8.818], [2.851, 4.424, 5.407], [5.594, 4.675, 3.213], [4.212, 7.003, 3.941], [8.713, 4.399, 3.712], [0.55, 4.651, 0.961], [8.855, 4.0, 9.018], [6.247, 3.002, 9.168], [7.963, 3.457, 1.167], [7.501, 6.946, 3.043], [2.925, 4.252, 2.774], [1.145, 4.833, 7.34], [10.137, 9.611, 6.271], [4.237, 7.072, 6.74], [4.975, 1.403, 6.919], [4.707, 4.094, 7.11], [6.581, 1.388, 4.179], [10.218, 7.189, 2.01], [4.122, 10.46, 1.835], [3.016, 0.488, 9.625], [4.756, 5.388, 0.702], [0.98, 2.487, 3.705], [4.751, 9.689, 4.652], [7.946, 6.324, 0.544], [2.364, 7.024, 1.35], [3.658, 7.912, 9.628], [8.4, 1.202, 9.931], [7.915, 8.24, 7.501], [2.573, 10.177, 6.478], [6.82, 9.6, 2.311], [0.881, 2.608, 9.682], [5.671, 10.396, 10.198], [0.525, 0.329, 8.307], [6.36, 6.387, 8.608], [3.456, 1.825, 4.594], [8.574, 8.916, 10.121]], "Zn": [[4.491, 1.503, 0.177], [8.103, 5.984, 4.759], [2.888, 6.901, 8.197], [9.901, 3.119, 4.541], [4.757, 0.993, 3.388], [2.601, 6.153, 3.121], [8.01, 0.182, 3.487], [1.578, 2.978, 1.019], [6.334, 6.064, 1.734], [4.189, 9.645, 8.917], [0.309, 8.205, 3.617]]}}, "structure_relaxed_by_dft": {"cubic_cell_side_angstrom": 10.52, "positions_angstrom": {"Al": [[0.3, 0.745, 3.169], [1.064, 9.542, 7.235], [5.951, 2.811, 7.342], [5.499, 9.578, 1.19], [4.349, 3.886, 1.754], [7.869, 2.881, 10.015], [3.925, 7.024, 0.555], [0.761, 7.296, 0.565], [1.812, 1.485, 8.791], [6.001, 7.464, 7.236], [8.685, 4.084, 7.222], [2.499, 3.224, 4.143], [8.734, 8.541, 5.979], [3.349, 1.231, 6.248], [2.78, 4.117, 7.203]], "In": [[6.191, 0.047, 5.933], [7.317, 10.062, 8.894], [4.819, 5.377, 5.236], [2.226, 9.969, 1.407], [5.989, 8.147, 3.834], [0.439, 6.343, 6.193], [8.454, 6.771, 9.017], [5.06, 4.811, 9.188], [3.175, 8.36, 5.314], [6.994, 3.105, 3.066], [8.404, 8.279, 1.594], [9.25, 5.109, 1.708], [9.545, 1.058, 6.607], [9.993, 0.134, 0.101], [0.5, 4.57, 9.322]], "O": [[1.39, 9.817, 3.433], [5.599, 9.213, 7.612], [9.476, 10.152, 2.218], [7.565, 9.318, 4.941], [9.508, 1.121, 4.395], [1.628, 7.049, 4.553], [1.453, 7.856, 7.282], [7.615, 0.834, 7.277], [5.335, 2.378, 1.93], [3.471, 3.1, 0.38], [9.895, 3.04, 6.467], [0.881, 9.039, 0.209], [2.459, 2.315, 7.342], [7.205, 3.604, 6.463], [0.008, 6.599, 9.637], [5.214, 7.87, 1.361], [6.48, 6.728, 5.612], [0.916, 1.14, 1.459], [9.534, 7.367, 4.938], [9.043, 5.785, 6.992], [3.022, 5.05, 8.816], [2.834, 4.429, 5.394], [5.579, 4.661, 3.219], [4.196, 6.992, 3.92], [8.706, 4.4, 3.709], [0.564, 4.637, 0.974], [8.831, 4.007, 9.006], [6.232, 2.993, 9.164], [7.957, 3.456, 1.177], [7.489, 6.943, 3.032], [2.918, 4.219, 2.755], [1.125, 4.815, 7.321], [10.115, 9.593, 6.264], [4.214, 7.062, 6.725], [4.966, 1.399, 6.924], [4.681, 4.086, 7.108], [6.58, 1.386, 4.186], [10.204, 7.179, 1.998], [4.119, 10.453, 1.834], [3.014, 0.488, 9.616], [4.747, 5.395, 0.718], [0.992, 2.463, 3.713], [4.732, 9.679, 4.646], [7.939, 6.311, 0.532], [2.361, 7.023, 1.343], [3.662, 7.903, 9.612], [8.392, 1.205, 9.917], [7.898, 8.219, 7.495], [2.561, 10.164, 6.478], [6.82, 9.605, 2.304], [0.87, 2.593, 9.682], [5.668, 10.393, 10.173], [0.516, 0.325, 8.309], [6.332, 6.36, 8.597], [3.468, 1.831, 4.605], [8.576, 8.908, 10.101]], "Zn": [[4.519, 1.517, 0.149], [8.086, 5.979, 4.758], [2.863, 6.895, 8.193], [9.894, 3.117, 4.528], [4.757, 0.996, 3.383], [2.584, 6.126, 3.103], [8.011, 0.18, 3.48], [1.607, 2.973, 1.023], [6.338, 6.052, 1.72], [4.179, 9.638, 8.885], [0.297, 8.2, 3.608]]}}, "run_times": ["melt and quench on the learned potential PET-MAD-S 1.6 (with VASP's single points, to correct its pressure), 6 runs (97 to 102 atoms): 2,310 to 3,654 s each on 16 vCPUs (AMD EPYC).", "r²SCAN+rVV10 relaxation in VASP, 6 runs (97 to 102 atoms): 656 to 2,812 s each on 16 vCPUs (AMD EPYC).", "r²SCAN response to a field in VASP, 4 runs (97 atoms): 1,846 to 2,974 s each on 16 vCPUs (AMD EPYC).", "r²SCAN+rVV10 force constants in VASP, 4 runs (97 atoms): 1,176 to 1,329 s each on 16 vCPUs (AMD EPYC, Intel Xeon).", "r²SCAN+rVV10 elastic constants in VASP, 6 runs (97 to 102 atoms): 2,099 to 5,321 s each on 16 vCPUs (AMD EPYC, Intel Xeon).", "HSE06 levels in VASP, 4 runs (97 atoms): 213 to 468 s each on 16 vCPUs (AMD EPYC).", "r²SCAN optical spectrum in VASP, 4 runs (97 atoms): 892 to 2,431 s each on 16 vCPUs (AMD EPYC, Intel Xeon)."]}